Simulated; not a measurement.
{"formula": "Ag7Au4Sb", "space_group": "C2/m", "property": "relaxed structure and formation energy", "method": {"name": "r²SCAN", "program": "dft", "known_error": "On alloys and other crystals with few anions or none in our tests, it missed measured formation enthalpies by 0.05 eV per atom and volumes by 1.5% on average. Its competing phases and elements may have used any of our builds. Put on one zero, their energies agreed within 0.13 meV per atom in nine of ten, but about one magnetic run in fifty ended in another state."}, "notes": ["A learned potential took the relaxation's first steps, and DFT finished it. No distortion of lower symmetry was looked for, except any that an order of spins or orbitals brings, so the crystal may be unstable against one.", "The values with spin–orbit coupling rest on a further run, with no atom moved. All the others leave it out.", "The hull is built from a list of measured and predicted phases of these elements, in the same method. Most of those were relaxed by a learned potential and then loosely by DFT, which in a few left the potential's cell as it was.", "In our tests the cohesive energies of 22 transition metals missed by 0.4 eV per atom on average, and a compound carries its elements' errors in proportion.", "The states at the Fermi level are averaged over about 0.1 eV.", "A label such as Ag1 counts that element's sites, in the structure's order.", "The formation energy is relative to fcc Ag, fcc Au and rhombohedral Sb.", "Our list of phases has no other structure of this formula, so none was compared."], "values": {"formation_energy_eV_per_atom": -0.03, "energy_above_hull_meV_per_atom": 36, "cohesive_energy_eV_per_atom": 3.06, "band_gap_eV": 0.0, "states_at_fermi_level_per_eV_per_atom": 0.26, "unenhanced_sommerfeld_coefficient_mJ_per_K2_per_mol_of_atoms": 0.6, "density_g_per_cm3": 12.78, "volume_Å3_per_atom": 18.03, "magnetic_order": "none", "formation_energy_with_spin_orbit_eV_per_atom": -0.025, "band_gap_with_spin_orbit_eV": 0.0, "states_at_fermi_level_with_spin_orbit_per_eV_per_atom": 0.26, "dimensions_of_bonding": 3, "is_polar": false, "nearest_neighbours_Å": {"Ag–Ag": 2.87, "Au–Au": 2.89, "Ag–Sb": 2.91}, "neighbours": {"Ag1": "6 Ag (2 at 2.87 and 4 at 2.89 Å) and 6 Au (2 at 2.92 and 4 at 2.95 Å) [cuboctahedron]", "Ag2": "6 Ag at 2.87 to 2.95 Å, 5 Au (2 at 2.90, 1 at 2.91 and 2 at 2.96 Å) and 1 Sb at 3.07 Å [cuboctahedron]", "Ag3": "3 Sb (1 at 2.91 and 2 at 3.01 Å), 5 Ag (1 at 2.92, 2 at 2.93 and 2 at 3.02 Å) and 4 Au (2 at 2.94, 1 at 2.95 and 1 at 3.17 Å) [cuboctahedron]", "Ag4": "6 Ag (2 at 2.89, 3 at 2.92 and 1 at 2.95 Å) and 6 Au at 2.89 to 2.95 Å [cuboctahedron]", "Au1": "1 Au at 2.89 Å, 9 Ag at 2.90 to 3.17 Å and 2 Sb at 2.99 Å [cuboctahedron]", "Au2": "3 Au at 2.89 Å and 9 Ag at 2.89 to 2.95 Å [cuboctahedron]", "Sb": "8 Ag (2 at 2.91, 4 at 3.01 and 2 at 3.07 Å) and 4 Au at 2.99 Å [cuboctahedron]"}, "lowest_mixture_of_other_formulas": [{"formula": "Ag3Au", "space_group": "Pm-3m", "share_of_atoms": 0.467, "formation_energy_eV_per_atom": -0.059, "structure_is_from": "the Materials Project"}, {"formula": "Ag4Au3", "space_group": "Immm", "share_of_atoms": 0.408, "formation_energy_eV_per_atom": -0.074, "structure_is_from": "Alexandria"}, {"formula": "AuSb2", "space_group": "Pa-3", "share_of_atoms": 0.125, "formation_energy_eV_per_atom": -0.059, "structure_is_from": "the Materials Project"}], "energy_above_that_mixture_meV_per_atom": 36}, "structure": {"cell": {"a": 9.319, "b": 4.15, "c": 11.879, "beta": 109.63}, "sites": [["Ag", "2a", 0, 0, 0], ["Ag", "4i", 0.0001, 0, 0.2419], ["Ag", "4i", 0.3318, 0, 0.5911], ["Ag", "4i", 0.3356, 0, 0.838], ["Au", "4i", 0.3316, 0, 0.3241], ["Au", "4i", 0.3323, 0, 0.0808], ["Sb", "2c", 0, 0, 0.5]], "relaxed_in": "r²SCAN", "before_relaxation": {"source": "a calculated one from the Alexandria database", "space_group": "C2/m", "cell": {"a": 9.436, "b": 4.172, "c": 11.934, "beta": 108.7}, "sites": [["Ag", "2a", 0, 0, 0], ["Ag", "4i", 0.0006, 0, 0.2435], ["Ag", "4i", 0.3314, 0, 0.5894], ["Ag", "4i", 0.335, 0, 0.8374], ["Au", "4i", 0.3314, 0, 0.3263], ["Au", "4i", 0.3328, 0, 0.0819], ["Sb", "2c", 0, 0, 0.5]]}}, "notes_on_the_results": {"notes": ["The relaxed crystal is itself among the listed phases, one from Alexandria.", "No lower state came from starting with parallel spins."]}, "run_times": {"relaxation_and_ground_state": ["The learned potential PET-MAD, first guess at the structure, which DFT may not use (12 atoms): 10 s on 4 vCPUs (AMD EPYC).", "r²SCAN single point, 2 runs (12 atoms): 17 s (144 k-points, light settings) and 20 s (48 k-points, spin-polarised) on 4 vCPUs.", "r²SCAN single point, 3 runs (12 atoms): from 7 s (144 k-points, spin-polarised, light settings) to 13 s (432 k-points) on 16 vCPUs (AMD EPYC), summing to 27 s.", "r²SCAN relaxation, 2 runs (12 atoms, 5 steps): 14 s (189 k-points) and 26 s (432 k-points) on 16 vCPUs (AMD EPYC).", "r²SCAN single point with band energies (12 atoms, 240 k-points, bands at 294 k-points): 24 s on 16 vCPUs (AMD EPYC).", "r²SCAN single point with density of states (12 atoms, 120 k-points, 960-point k-mesh for the density of states): 24 s on 16 vCPUs (AMD EPYC).", "r²SCAN+SOC single point with density of states (12 atoms, 120 k-points, 960-point k-mesh for the density of states): 85 s on 16 vCPUs (Intel Xeon).", "Together these used 56 vCPU-minutes."]}}